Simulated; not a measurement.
{"step": "RhCl(CO)2* → Rh(CO)2* + Cl*", "covered_by": "Zn*, 16 in the cell, or 15.9 a nm²", "face": "Rh(111)", "about": "Part of a network of reactions for the thermal atomic layer deposition of Rh on itself. The slab was cut from the crystal at rev-vdW-DF2's lattice (a = 3.811 Å), and is 6.6 Å thick, with its lowest 50% of atoms held. In rev-vdW-DF2's tests of this slab with Cl, CO and an adatom, a finer k-mesh than the energies' moved an energy of adsorption by up to 0.01 eV (0.6%), a wider cell (where the site was the same) by 0.04 eV (2.1%), and more held layers by 0.06 eV (3.0%), where the percentages are of those energies' mean size. The clean slab has no moment in rev-vdW-DF2, but r²SCAN+rVV10 has a magnetic state that is 3 meV an atom lower, which isn't used.", "method": "Plane-wave PAW DFT in our DFT code. rev-vdW-DF2 made the structures and vibrations, from starts that learned potentials proposed, and r²SCAN+rVV10, optB88-vdW and RPBE are single points on those structures. optB88-vdW is close kin to rev-vdW-DF2, so their agreement shows little. RPBE has no dispersion, so it binds large fragments too weakly, to the slab and to each other. A star marks what is adsorbed. Energies are electronic, with no zero-point energy unless they say so. PET-MAD ran with D3 dispersion. The slab is Rh64, with its lowest 32 atoms held, in a cell of 1.01 nm² by 25 Å, with a dipole correction. Its k-mesh is 2×2 shifted for structures and 3×3 shifted for energies, which are extrapolated from a Gaussian smearing of 0.2 eV. Each energy had a search for lower electronic states. rev-vdW-DF2's also tested for a magnet, and the other methods have spin only where it found one. In a bond or a structure the slab's atoms are marked (s) and the layer's (l), and z is from the slab's highest atom under the layer alone. Atoms count as bonded within 1.22 times the sum of their covalent radii plus 0.1 Å, and hollows of different stacking aren't told apart. Wavenumbers are with the slab held still, so by the reduced mass the stretch of a bond to one of its atoms is too low, by up to about half where that atom is much the lighter. The layer is held still too, so the stretch of a heavy atom's bond to one of its light atoms can be several times too low. The layer serves as the surface. Its atoms stay near their places in the lowest arrangement found in which all touch the slab, and none of the slab's moves by over about 1.8 Å. Each energy is taken against that layer alone. Whatever the equation names is added to the whole layer. Whether such a layer would form, or last at a process's temperature, isn't tested here. Each reactant and product is at its lowest found, in a cell of its own with the whole layer.", "the_layer_alone_in_rev-vdW-DF2": {"copies_by_their_bonds": {"Zn to 3 Rh": 16}, "contacts_of_bonding_length_between_copies": {"Zn–Zn": 48}}, "search": "The learned potential PET-MAD began 18 scans and 40 guesses with the bonds half made, and refined the lowest. DFT tried 3 of its lowest paths, and a lower one may exist. Moves between sites are taken to be faster than the step.", "known_errors": ["Against 15 barriers of small molecules on Ru, Rh, Ir and NiAl, derived from measurements (three are those of functionals that match molecular beams, one of them RPBE), the mean absolute error was 0.41 eV (46% of the mean size) in rev-vdW-DF2, 0.50 (55%) in r²SCAN+rVV10, 0.35 (39%) in optB88-vdW and 0.16 (18%) in RPBE. On average rev-vdW-DF2 put the 7 from the gas 0.56 eV (77%) too low, the 5 splittings on the surface 0.29 eV (31%) too low and the 3 recombinations 0.28 eV (22%) too high. In rev-vdW-DF2, 29 differences between them of over 0.2 eV (0.87 on average) were 58% off, and 86% had the right sign. So rev-vdW-DF2 missed our pass mark (0.2 eV and 25%, with differences under 50% off and 85% right in sign). RPBE met it. Trends between faces are barely tested. No measured case had a halogen, a precursor or a large ligand, or was on Mo or a silicide.", "In all 26 whole reactions that were checked against tabulated enthalpies (of metal halides, carbonyls and RuO₄), all four methods put the way from the gaseous precursor to the film too far uphill, by a mean 1.6 to 1.9 eV a molecule (47% to 57% of the mean size). Their spread doesn't show this error, and how it's shared among the steps is unknown.", "That check is of clean faces. Among spectators only two values were checked, water's binding among O on Ru and CO's barrier to burning among O on Rh (with 0.44 of a layer, against the measured 0.5), and the mean absolute error was 0.18 eV (20% of the mean size) in rev-vdW-DF2, 0.33 (37%) in r²SCAN+rVV10, 0.18 (21%) in optB88-vdW and 0.27 (30%) in RPBE. These are too few for a pass.", "A lower arrangement may exist. A fragment that is no step's reactant has seldom had such a start.", "Of 161 random states and tops on covered faces, a search twice as long from another seed found one lower by over 0.1 eV for 29 (18%), by 1.12 eV at most, and only a higher one for 25. It found one for 1 of the 2 that had none.", "In 14 random cases with no spin in the narrower cells, VASP's r²SCAN+rVV10 gave the saddles' heights over their two ends within 0.008 eV of this program's on average (1.0% of their mean size), and 0.04 eV at worst."], "outcome": "The top is a saddle that was converged on DFT's forces, with a negative curvature along its mode. DFT relaxations from its two sides gave the structures before and after it. Those could stop at 0.05 eV/Å, so either may be a shelf and no true minimum.", "top_above_the_reactants_eV": {"covered": {"rev-vdW-DF2": 0.06, "r²SCAN+rVV10": 0.02, "optB88-vdW": 0.06, "RPBE": 0.03, "range": "0.04 eV, of values near zero (0.04 eV without RPBE)"}, "clean": {"rev-vdW-DF2": 0.23, "r²SCAN+rVV10": 0.25, "optB88-vdW": 0.24, "RPBE": 0.19}}, "top_above_the_free_molecule_eV": {"covered": {"rev-vdW-DF2": -2.12, "r²SCAN+rVV10": -2.52, "optB88-vdW": -2.22, "RPBE": -0.94, "range": "1.58 eV, 81% of their mean size (0.40 eV without RPBE)", "signs": "agree"}, "clean": {"rev-vdW-DF2": -3.34, "r²SCAN+rVV10": -3.88, "optB88-vdW": -3.3, "RPBE": -1.73}}, "rise_of_the_top_from_the_clean_face_eV": {"rev-vdW-DF2": 1.22, "r²SCAN+rVV10": 1.36, "optB88-vdW": 1.08, "RPBE": 0.79, "range": "0.57 eV, 51% of their mean size (0.28 eV without RPBE)", "signs": "agree"}, "rates": {"about": "By transition-state theory, at kT/h over the highest in free energy of the top and the two sides, with no tunnelling, diffusion or count of equivalent paths. Where two fragments meet, a constant is per site, and is to be multiplied by both coverages. The adsorbate's atoms vibrate harmonically on a rigid slab, with imaginary modes and those under 50 cm⁻¹ raised to that, which understates the entropy of what is loosely bound. They leave out the layer's own vibrations and the entropy of its arrangements. The products apart have no energy here, so no rise to them is counted.", "°C": [200, 300, 400], "forward": {"rev-vdW-DF2_zero_point_change_to_the_top_eV": -0.01, "rev-vdW-DF2_prefactor_over_the_top_at_300_°C_per_s": "3.3e+12", "log10_rate_constant_per_s": {"rev-vdW-DF2": [12.0, 12.1, 12.2], "r²SCAN+rVV10": [12.4, 12.4, 12.4], "optB88-vdW": [12.0, 12.1, 12.2], "RPBE": [12.3, 12.4, 12.4], "range": [0.4, 0.3, 0.2], "range_without_RPBE": [0.4, 0.3, 0.2]}}, "from_the_gas": {"about": "Of an ideal gas that is trapped at every collision, and then either leaves or takes this step, on 15 sites a nm².", "collisions_per_site_and_s_at_10_Pa": [5800.0, 5300.0, 4900.0], "log10_chance_per_collision": {"rev-vdW-DF2": [0.0, 0.0, 0.0], "r²SCAN+rVV10": [0.0, 0.0, 0.0], "optB88-vdW": [0.0, 0.0, 0.0], "RPBE": [0.0, 0.0, 0.0], "range": [0.0, 0.0, 0.0], "range_without_RPBE": [0.0, 0.0, 0.0]}}}, "in_rev-vdW-DF2": {"apart": {"RhCl(CO)2*": "Rh to 3 Zn; Cl to 1 Zn"}, "along_the_path": {"before": {"eV_against_the_top_on_the_structures_mesh": -0.07, "parting_Rh1–Cl6_Å": 2.62, "bonded": "Rh to 3 Zn; Cl to 1 Zn"}, "top": {"eV_against_the_top_on_the_structures_mesh": 0.0, "parting_Rh1–Cl6_Å": 3.29, "bonded": "Rh to 3 Zn; Cl to 2 Zn"}, "after": {"eV_against_the_top_on_the_structures_mesh": -0.04, "parting_Rh1–Cl6_Å": 4.04, "bonded": "Rh to 3 Zn; Cl to 3 Zn"}}, "at_the_top": {"bonds_to_the_slab_Å": {"Rh1–Zn(l)": [2.52, 2.54, 2.56], "Cl6–Zn(l)": [2.43, 2.5]}, "own_bonds_Å": {"Rh1–C2": 1.9, "C2–O3": 1.16, "Rh1–C4": 1.9, "C4–O5": 1.16}, "bader_charge_e": -0.9, "bader_charges_e": {"Rh1": 0.04, "C2": 0.93, "O3": -1.12, "C4": 0.93, "O5": -1.12, "Cl6": -0.57}, "work_function_eV": {"the_layer_alone": 4.66, "with_it": 5.33}, "wavenumbers_cm-1": "24i 30 40 47 64 75 80 83 146 200 319 338 387 433 437 451 1956 1998", "structure_Å": "Rh1 0.00 0.00 4.10; C2 -1.57 0.28 5.12; O3 -2.51 0.53 5.76; C4 1.41 0.74 5.13; O5 2.20 1.27 5.79; Cl6 1.24 -3.05 4.18; Zn(l) -1.48 -0.64 2.14; Zn(l) 1.40 -0.54 2.07; Zn(l) -0.06 1.73 2.22; Zn(l) -0.11 -2.91 2.17; Zn(l) 2.71 -2.97 2.16"}}, "doubts": ["Some of these results are doubtful; see the notes after them."], "notes_on_the_results": {"doubts": ["On PET-MAD 38 of 112 starts of RhCl(CO)2* broke up, so it may split as it lands. Its state is only the lowest that stayed whole."]}, "run_times": ["a search for a fragment's layers with the learned potential PET-MAD (84 atoms): 1,088 s on 16 vCPUs (AMD EPYC).", "anneals by molecular dynamics, and relaxations with a learned potential, and not DFT (80 atoms): 96 s on one shared H100.", "relaxations with a learned potential, and not DFT (80 atoms): 1 s on one shared H100.", "rev-vdW-DF2 relaxation of a slab in our DFT code, 2 runs (80 atoms): 43 to 57 s each on 16 vCPUs (AMD EPYC).", "rev-vdW-DF2 single point on a slab in our DFT code, with a search for lower electronic states, 4 runs (80 to 86 atoms): 45 to 1,047 s each on 16 vCPUs (AMD EPYC, Intel Xeon).", "a search for a fragment's poses with the learned potential PET-MAD (86 atoms): 1,614 s on 16 vCPUs (Intel Xeon).", "a search for a step's saddles with the learned potential PET-MAD (86 atoms): 995 s on 16 vCPUs (Intel Xeon).", "rev-vdW-DF2 search for a saddle and its ends in our DFT code, with the learned potential PET-MAD choosing the steps (86 atoms): 1,425 s on 16 vCPUs (Intel Xeon).", "r²SCAN+rVV10 single point on a slab in our DFT code, with a search for lower electronic states, 2 runs (80 to 86 atoms): 224 to 320 s each on 16 vCPUs (AMD EPYC, Intel Xeon).", "optB88-vdW single point on a slab in our DFT code, with a search for lower electronic states, 2 runs (80 to 86 atoms): 72 to 138 s each on 16 vCPUs (AMD EPYC, Intel Xeon).", "RPBE single point on a slab in our DFT code, with a search for lower electronic states, 2 runs (80 to 86 atoms): 35 to 49 s each on 16 vCPUs (AMD EPYC).", "rev-vdW-DF2 force constants of an adsorbate by finite differences in our DFT code (86 atoms): 671 s on 16 vCPUs (AMD EPYC)."]}